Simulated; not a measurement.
{"formula": "Si2CN4", "space_group": "Aea2", "property": "a dopant's or impurity's charge states, levels and formation energy", "of": {"defect": "As on C's site"}, "series": ["Guests on C's site in Si2CN4 (Aea2)", "As on C's site in different crystals"], "results": {"r²SCAN": {"method": {"name": "r²SCAN supercell at one k-point, searched from several starting structures in PBEsol, corrected for its size, and set against HSE06's band edges, with the energies of the states that are stable or nearly so from a larger supercell of 168 atoms", "program": "VASP 6.6.1 for the supercells and the alignment of the band edges, and our DFT code for the host's permittivities, gap in HSE06 and competing phases, with our own scripts for the search, the relaxations and the size correction", "known_error": "As it's run here, 16 levels of single donors were 0.12 eV from measured ones on average, or 39% of their mean depth. It gave no value for 4 more, which may be the harder ones. The tests of the method as it's run here weren't blind: the calculation, and our rules for which values count, were refined after results on those cases had been seen, though nothing was fitted to them. With earlier builds and no larger supercell, a blind test missed our pass mark on 20 donors, whose depths were 0.15 eV from measured ones on average (75% of the mean depth). Localised holes have come out as much as 0.8 eV too deep, which for Zn in Ga₂O₃ was 108% of the measured depth. Formation energies were checked only for 8 interstitial 3d metals in Si, and were 0.43 eV (16%) from measured ones on average, and mostly too low.", "formation_energies": "They are VASP's, all raised by 0.03 eV, which is our DFT code's difference from it on single points at a charge of −1, each with its own elements. That is because VASP's PAW files here are lighter."}, "values": {"host_band_gap_in_HSE06_eV": 5.77, "stable_charges": [0, -1], "further_charges_may_be_stable": true, "transition_levels": [{"charges": "0/-1", "rests_on": "the carrier's orbital in the distorted cell without it, which avoids self-interaction", "above_valence_band_eV": 2.53, "below_conduction_band_eV": 3.24, "kind": "hole localised at the defect"}], "formation_energy_with_fermi_level_at_valence_band_top_eV": {"+1": 2.54, "0": 2.45, "-1": 4.98}, "formation_energy_with_fermi_level_in_mid_gap_eV": 2.1, "growth_for_these_energies": {"chemical_potentials_from_elements_at_0_K_eV": {"As": 0.0, "C": 0.0}, "in_equilibrium_with": ["the phases into which the crystal would decompose, in its place", "elemental As", "elemental C"]}, "unpaired_electrons": {"0": 1, "-1": 0}, "capture_of_a_carrier": {"charge_before": 0, "captures": "electron", "zero_phonon_line_eV": 3.24, "relaxation_energy_eV": 0.71, "mean_phonon_energy_meV": 94, "huang_rhys_factor": 7.5, "classical_barrier_to_nonradiative_capture_eV": 2.28, "emission_peak_if_radiative_eV": 2.53, "emission_width_at_300_K_eV": 0.62}}, "bader_charges": {"method": "Bader's partition of r²SCAN's density in our DFT code, on VASP's structures and spins, in units of e. They are usually much smaller than formal charges.", "by_the_cell's_charge": {"−1": {"guest": 1.33, "atom_that_it_replaces": 1.94, "nearest_neighbours": [{"element": "N", "count": 2, "mean_charge": -1.84, "in_the_perfect_crystal": -1.81}]}, "−3": {"guest": 1.35, "atom_that_it_replaces": 1.94, "nearest_neighbours": [{"element": "N", "count": 2, "mean_charge": -1.87, "in_the_perfect_crystal": -1.81}]}}}, "second_code": {"method": "Our DFT code repeated the stable states in r²SCAN as single points on VASP's structures and spins, with its own PAW files and its own energies of the elements. It then searched each for a lower electronic state, with the spin free and the atoms held. The structures, the band edges, any change in a larger supercell and any hydrogen-like estimate are taken from the first calculation, so those aren't checked. For a localised carrier only the closed shell at its structure was repeated, since its energy is taken from that.", "levels_above_valence_band": {"(0/−1)": {"VASP_eV": 2.53, "dft_eV": 2.53, "difference_as_percent_of_the_gap": -0.1}}, "formation_energy_from_the_elements_in_mid_gap": {"VASP_eV": 2.07, "dft_eV": 2.1, "difference_as_percent": 1.3}, "search_by_charge": {"−1": "It found no state more than 0.05 eV lower.", "−3": "It found no state more than 0.05 eV lower."}}}, "HSE06": {"method": {"name": "HSE06 supercell at one k-point, with the atoms relaxed from where r²SCAN left them after a search in PBEsol, and also from where the other hybrid did, and corrected for its size, with r²SCAN's changes of energy in a larger supercell of 168 atoms", "program": "Our DFT code, after the semilocal runs in VASP 6.6.1, with our own scripts for the search, the relaxations and the size correction", "known_error": "As it's run here, 19 levels of single donors were 0.10 eV from measured ones on average, or 32% of their mean depth. It gave no value for 1 more, which may be the harder ones. The tests of the method as it's run here weren't blind: the calculation, and our rules for which values count, were refined after results on those cases had been seen, though nothing was fitted to them. With an earlier build of VASP, no larger supercell and the atoms held, a blind test missed our pass mark on 20 donors, whose depths were 0.13 eV from measured ones on average (59% of the mean depth). It usually binds a localised hole less deeply than the study in r²SCAN does."}, "values": {"host_band_gap_eV": 5.78, "stable_charges": null, "transition_levels": [{"charges": "+1/0", "above_valence_band_eV": 0.09, "below_conduction_band_eV": 5.69}, {"charges": "0/-1", "above_valence_band_eV": 1.92, "below_conduction_band_eV": 3.86}, {"charges": "-1/-3", "above_valence_band_eV": null, "below_conduction_band_eV": null}], "capture_of_a_carrier": {"charge_before": 0, "captures": "electron", "zero_phonon_line_eV": 3.86, "relaxation_energy_eV": 0.75, "mean_phonon_energy_meV": 95, "huang_rhys_factor": 7.9, "classical_barrier_to_nonradiative_capture_eV": 3.19, "emission_peak_if_radiative_eV": 3.1, "emission_width_at_300_K_eV": 0.65}}}, "DD-RSH-CAM": {"method": {"name": "DD-RSH-CAM supercell at one k-point, with the atoms relaxed from where r²SCAN left them after a search in PBEsol, and also from where the other hybrid did, and corrected for its size, with r²SCAN's changes of energy in a larger supercell of 168 atoms", "program": "Our DFT code, after the semilocal runs in VASP 6.6.1, with our own scripts for the search, the relaxations and the size correction", "known_error": "As it's run here, 20 levels of single donors were 0.15 eV from measured ones on average, or 50% of their mean depth, and mostly too deep. The tests of the method as it's run here weren't blind: the calculation, and our rules for which values count, were refined after results on those cases had been seen, though nothing was fitted to them. With an earlier build of VASP, no larger supercell and the atoms held, a blind test missed our pass mark on 17 donors, whose depths were 0.19 eV from measured ones on average (79% of the mean depth). Localised holes have come out over 1 eV too deep, which for Li in MgO is over 150% of the measured depth."}, "values": {"host_band_gap_eV": 7.46, "stable_charges": null, "transition_levels": [{"charges": "+1/0", "above_valence_band_eV": 1.17, "below_conduction_band_eV": 6.29}, {"charges": "0/-1", "above_valence_band_eV": 2.87, "below_conduction_band_eV": 4.59}, {"charges": "-1/-3", "above_valence_band_eV": null, "below_conduction_band_eV": null}], "capture_of_a_carrier": {"charge_before": 0, "captures": "electron", "zero_phonon_line_eV": 4.59, "relaxation_energy_eV": 0.79, "mean_phonon_energy_meV": 100, "huang_rhys_factor": 7.9, "classical_barrier_to_nonradiative_capture_eV": 4.59, "emission_peak_if_radiative_eV": 3.8, "emission_width_at_300_K_eV": 0.68}}}}, "agreement": "This defect has no settled list of stable charges in HSE06 or DD-RSH-CAM, so the functionals aren't compared on those, or on whether it has donor or acceptor levels. Of the levels that can be compared, (+1/0) differs most: HSE06 and DD-RSH-CAM put it 2% and 16% of the way up their gaps, and differ by 14% of the gap. Levels that aren't settled in HSE06 and DD-RSH-CAM are left out of this comparison, and may differ more. These results aren't independent: the hybrids start from r²SCAN's structures and spins, or from each other's, and try no other charge, and r²SCAN takes HSE06's band edges.", "formation_energy_from_the_elements_in_mid_gap": {"about": "The guest comes from its element at 0 K, and any atom that it replaces returns to its own, so no compound limits their chemical potentials. The Fermi level is in the middle of HSE06's gap, and each method has its own lowest charge there. The elements have r²SCAN's structures and magnetic orders in each method, but for weak moments and moves worth under 0.05 eV, and any change that r²SCAN found in a larger supercell is added in each. Unless it's noted otherwise, the r²SCAN and rev-vdW-DF2 values are VASP's, shifted by our DFT code's difference from it on single points in r²SCAN. The HSE06 value comes from the same code and supercells as its levels, with no dispersion forces. The rev-vdW-DF2 value comes from single points in VASP on r²SCAN's structures and spins, at each charge within 0.5 eV of the lowest in r²SCAN. HSE06's and rev-vdW-DF2's formation energies haven't been checked against measurements.", "r²SCAN": {"program": "VASP, shifted towards our DFT code", "charge": -1, "energy_eV": 2.1}, "HSE06": {"no_value": "It isn't settled in this method."}, "rev-vdW-DF2": {"program": "VASP, shifted towards our DFT code", "charge": -1, "energy_eV": 1.98}, "agreement": {"on_the_sign": "they agree", "spread_eV": 0.12, "spread_as_percent_of_the_mean_size": 6}}, "explaining_quantities": {"about": "These are for the first supercell, and the charges that came out stable, except those whose energy is only an estimate. Each functional relaxes from the last one's structure, and stops once it's predicted to gain under 8 meV more (16 in r²SCAN, after its first step), so distances may be a few hundredths of an Å off its own minimum, or still the last one's. One k-point can split bonds that should be equal, by as much as 6% for a soft centre in a narrow gap, and so a splitting of that size doesn't show a real distortion. A guest's move off its site may be false too. Orbitals are Kohn–Sham ones at the supercell's one k-point, which misses the band edges, and count from that functional's own valence-band top with no correction for the cell's charge, so they aren't transition levels. The nearest atoms needn't all be bonded.", "host_band_edges_on_r²SCAN's_structure_with_the_mean_potentials_aligned": {"r²SCAN": {"valence_band_top_eV": 0.0, "conduction_band_bottom_eV": 4.94}, "HSE06": {"valence_band_top_eV": -0.61, "conduction_band_bottom_eV": 5.17}}, "host_static_permittivity_in_r²SCAN_principal_values": [5.0, 5.1, 8.9], "r²SCAN": {"moments_and_shares": "within VASP's atomic spheres", "nearest_atoms_of_the_replaced_atom_Å": {"N": [1.21, 1.21]}, "by_charge": {"0": {"nearest_atoms_Å": {"N": [1.68, 1.69]}, "guest_off_its_site_Å": 0.72, "largest_move_of_a_host_atom_Å": 0.28, "percent_of_the_trapped_carrier_on_the_guest": 29}, "-1": {"nearest_atoms_Å": {"N": [1.72, 1.72]}, "guest_off_its_site_Å": 0.8, "largest_move_of_a_host_atom_Å": 0.29, "the_cell's_moment_μB": 0, "highest_filled_orbital": {"eV": 1.27, "percent_on_the_guest": 26}, "lowest_empty_orbital": {"eV": 4.41, "percent_on_the_guest": 49}}, "-3": {"is_settled": false, "nearest_atoms_Å": {"N": [1.72, 1.74]}, "guest_off_its_site_Å": 0.98, "largest_move_of_a_host_atom_Å": 1.05, "the_cell's_moment_μB": 0, "highest_filled_orbital": {"eV": 1.56, "percent_on_the_guest": 5}, "lowest_empty_orbital": {"eV": 4.07, "percent_on_the_guest": 50}}}}, "HSE06": {"moments_and_shares": "Hirshfeld's and Voronoi's, in our DFT code", "nearest_atoms_of_the_replaced_atom_Å": {"N": [1.2, 1.2]}, "by_charge": {"+1": {"is_settled": false, "nearest_atoms_Å": {"N": [1.64, 1.65]}, "guest_off_its_site_Å": 0.65, "largest_move_of_a_host_atom_Å": 0.49, "the_cell's_moment_μB": 0, "highest_filled_orbital": {"eV": -0.13, "percent_on_the_guest": 0}, "lowest_empty_orbital": {"eV": 1.12, "percent_on_the_guest": 28}}, "0": {"is_settled": false, "nearest_atoms_Å": {"N": [1.67, 1.67]}, "guest_off_its_site_Å": 0.7, "largest_move_of_a_host_atom_Å": 0.28, "the_cell's_moment_μB": 1, "moment_on_the_guest_μB": 0.27, "highest_filled_orbital": {"eV": 0.01, "percent_on_the_guest": 2}, "lowest_empty_orbital": {"eV": 1.95, "percent_on_the_guest": 27}}, "-1": {"is_settled": false, "nearest_atoms_Å": {"N": [1.71, 1.71]}, "guest_off_its_site_Å": 0.79, "largest_move_of_a_host_atom_Å": 0.29, "the_cell's_moment_μB": 0, "highest_filled_orbital": {"eV": 1.33, "percent_on_the_guest": 26}, "lowest_empty_orbital": {"eV": 5.38, "percent_on_the_guest": 44}}, "-3": {"is_settled": false, "nearest_atoms_Å": {"N": [1.7, 1.72]}, "guest_off_its_site_Å": 0.97, "largest_move_of_a_host_atom_Å": 1.05, "the_cell's_moment_μB": 0, "highest_filled_orbital": {"eV": 1.54, "percent_on_the_guest": 10}, "lowest_empty_orbital": {"eV": 5.04, "percent_on_the_guest": 44}}}}, "DD-RSH-CAM": {"moments_and_shares": "Hirshfeld's and Voronoi's, in our DFT code", "nearest_atoms_of_the_replaced_atom_Å": {"N": [1.19, 1.19]}, "by_charge": {"+1": {"is_settled": false, "nearest_atoms_Å": {"N": [1.7, 1.7]}, "guest_off_its_site_Å": 1.19, "largest_move_of_a_host_atom_Å": 0.26, "the_cell's_moment_μB": 0, "highest_filled_orbital": {"eV": -0.12, "percent_on_the_guest": 0}, "lowest_empty_orbital": {"eV": 3.3, "percent_on_the_guest": 12}}, "0": {"is_settled": false, "nearest_atoms_Å": {"N": [1.65, 1.65]}, "guest_off_its_site_Å": 0.68, "largest_move_of_a_host_atom_Å": 0.29, "the_cell's_moment_μB": 1, "moment_on_the_guest_μB": 0.27, "highest_filled_orbital": {"eV": 0.03, "percent_on_the_guest": 2}, "lowest_empty_orbital": {"eV": 3.66, "percent_on_the_guest": 29}}, "-1": {"is_settled": false, "nearest_atoms_Å": {"N": [1.69, 1.69]}, "guest_off_its_site_Å": 0.78, "largest_move_of_a_host_atom_Å": 0.28, "the_cell's_moment_μB": 0, "highest_filled_orbital": {"eV": 1.5, "percent_on_the_guest": 30}, "lowest_empty_orbital": {"eV": 7.01, "percent_on_the_guest": 45}}, "-3": {"is_settled": false, "nearest_atoms_Å": {"N": [1.69, 1.7]}, "guest_off_its_site_Å": 0.93, "largest_move_of_a_host_atom_Å": 1.03, "the_cell's_moment_μB": 0, "highest_filled_orbital": {"eV": 1.6, "percent_on_the_guest": 17}, "lowest_empty_orbital": {"eV": 6.64, "percent_on_the_guest": 45}}}}}, "structure": {"host": {"relaxed_in": "r²SCAN", "relaxed_by": "our DFT code", "cell": {"a": 5.467, "b": 13.926, "c": 4.85}, "sites": [["Si", "8b", 0.097, 0.2023, 0], ["C", "4a", 0, 0, 0.0491], ["N", "8b", 0.0282, 0.0856, 0.0553], ["N", "8b", 0.1257, 0.228, 0.6543]], "starting_structure": "a calculated one from the Materials Project"}, "defect_in_r²SCAN": {"supercell_vectors_Å": [[10.935, 0.0, 0.0], [5.467, -6.963, -7.274], [5.467, 6.963, -7.274]], "the_16_nearest_atoms_from_the_guest_by_charge_Å": {"0": [["N", 0.14, 1.38, 0.95], ["N", -0.11, -1.39, 0.95], ["Si", 0.54, 2.96, 0.5], ["Si", -0.53, -2.96, 0.5], ["C", -2.76, -0.03, -1.73], ["C", 2.76, 0.02, -1.73], ["N", -2.59, -1.22, -1.63], ["N", 2.59, 1.21, -1.65], ["N", 0.71, 3.23, -1.19], ["N", -0.7, -3.23, -1.19], ["N", -2.88, 1.17, -1.73], ["N", 2.9, -1.18, -1.72], ["N", -2.06, -3.29, 1.23], ["N", 2.07, 3.3, 1.23], ["Si", 2.22, 2.84, -1.94], ["Si", -2.21, -2.85, -1.93]], "-1": [["N", -0.18, -1.33, 1.08], ["N", 0.18, 1.33, 1.08], ["Si", -0.54, -2.86, 0.6], ["Si", 0.53, 2.86, 0.59], ["C", 2.8, 0.02, -1.67], ["C", -2.81, -0.04, -1.66], ["N", -2.68, -1.24, -1.58], ["N", 2.67, 1.22, -1.62], ["N", 0.71, 3.21, -1.11], ["N", -0.71, -3.22, -1.11], ["N", 2.93, -1.17, -1.65], ["N", -2.93, 1.16, -1.68], ["C", 0.0, 0.0, -4.03], ["Si", 2.21, 2.84, -1.86], ["Si", -2.22, -2.85, -1.85], ["N", -2.07, -3.3, 1.31]], "-3, not settled": [["N", -1.25, -1.18, 0.1], ["N", -0.94, 1.45, 0.18], ["Si", -0.42, 2.98, -0.12], ["Si", -1.47, -2.78, -0.11], ["C", 1.75, 0.18, 2.62], ["N", 1.61, 1.38, 2.6], ["N", 2.05, -0.85, -2.55], ["N", 1.9, -1.02, 2.71], ["N", 1.12, 3.4, 0.62], ["N", 2.13, 1.47, -2.66], ["N", -0.18, 3.33, -1.82], ["N", 2.41, -2.93, 0.65], ["N", -0.29, -3.84, 0.64], ["C", 2.57, 0.28, -3.0], ["Si", 1.22, 3.02, 2.29], ["N", -1.69, -3.19, -1.8]]}}}, "notes": {"on all the methods": ["Charges from +1 to −3 were calculated, in a supercell of 84 atoms whose images lie 10.9 Å apart. There, at one mean-value k-point, away from Γ, VASP relaxed 93 defect structures with PBEsol, and then, with r²SCAN, the best at each charge that the defect held. A relaxation stops, often at its first step in the second functional, once it is predicted to gain under 4 meV more in the first or 8 meV in the second (16 after its first step), and that gain is counted. One that runs out of steps may have up to 50 meV left. The size correction (after Kumagai and Oba) uses a static permittivity of 5.0 to 8.9 by axis. Of the structures in PBEsol, 60 began from random distortions, at charges of +1, 0, −1, −2 and −3. Where PBEsol left other forms near the best there, the lowest few were relaxed in r²SCAN too. Last, ten in PBEsol began from the best structure of a nearby charge. That stage, with its finds carried to nearby charges, lowered the first supercell's own state by 0.51 eV at −3. Since the first supercell's size can decide between close structures, two more of them, at a charge of −3, were relaxed in r²SCAN in a larger one too. No clearly lower state came of that.", "Only the nearest neighbours are listed, so longer bonds may be left out.", "Every value leaves out spin–orbit coupling, which in r²SCAN hardly changes the host's gap.", "The host was relaxed with its symmetry kept. On a coarser k-mesh that both codes took, VASP's gap with the supercell's PAW files differs from our DFT code's in HSE06 by +0.001 eV (+0.0%), and in DD-RSH-CAM by +0.026 eV (+0.4%).", "DD-RSH-CAM's share of exact exchange comes from the electronic permittivity in r²SCAN, and wasn't made self-consistent. Fitted to the screening in the random-phase approximation on r²SCAN's bands, its inverse range is 1.31 Å⁻¹.", "The search can still miss a lower structure. In 91 settled defects of a random sample, twelve further random starting structures at each charge that they held lowered the least energy at some Fermi level by over 0.1 eV in 11, in r²SCAN's first supercell. The median of those falls was 0.4 eV (17% of the gap), and the largest 1.9 eV. Counting unstable charges too, 27 of 424 states fell by over 0.1 eV. This record's values include no such further random structures.", "To scale any error here, 0.1 eV is 1.7% of this crystal's gap in HSE06. The tests and other runs of ours that the methods' notes cite mostly used earlier builds of the programs."], "on r²SCAN": ["Aligned by the mean electrostatic potential, HSE06's valence-band top lies 0.61 eV below r²SCAN's, and its conduction-band bottom 0.23 eV above r²SCAN's, whose gap is 4.94 eV with the supercell's settings. Unless it is said below, a deep level stays put while those edges move, so its depth changes by that edge's shift.", "With r²SCAN, VASP also relaxed the states that are stable or nearly so in a larger supercell, of 168 atoms whose images lie 13.9 Å apart, and corrected them likewise. That changed their energies by +0.02 eV at +1, −0.01 eV at 0 with the hole trapped, +0.02 eV at −1, +0.04 eV at −2 and +0.13 eV at −3. The results include those changes, while the structures and the relaxation that follows a capture are the first cell's. Any other charge takes the change of the nearest one that was repeated without a trapped carrier. Counting from the valence-band top, the first cell alone gave (0/−1) at 2.50 eV; (−1/−3) at 5.11 eV. Not all of that is settled.", "At the level (0/−1) the hole is localised on and around one N (one with 1 As and 1 Si neighbours). Its energy is taken from the orbital that it empties, in the distorted cell with that orbital filled, since r²SCAN would spread it out, and moves with the valence-band top from r²SCAN to HSE06. It isn't known whether the defect can turn positive, since no starting structure put a second hole into the first one's distortion.", "At a charge of −1, it has 2 N at 1.72 Å, where C had 2 N at 1.20 Å, and lies 0.8 Å off the site. At a charge of −3, it has 2 N at 1.73 Å, where C had 2 N at 1.20 Å, and lies 1.0 Å off the site, and 2 C atoms have moved 1.0 to 1.1 Å off their sites. At a charge of 0 the defect has the localised hole. 31% of its orbital is on one N, with 31% on another N and 29% on one As nearby. The first N's bond to Si, of 1.65 Å, lengthens by 0.04 Å, and its bond to As, of 1.72 Å, shortens by 0.04 Å. At one As, the angle between its two bonds opens from 102° to 111°.", "At a charge of +1 it or the atoms near it can rearrange, but the best such structure that was found misses being stable by 0.09 eV where it comes nearest: it has 2 N at 1.66 Å, where C had 2 N at 1.20 Å, and lies 0.7 Å off the site.", "By these energies the crystal can't form from N₂ at 1000 K and 1 bar (−1.03 eV for N), so, of the growths that its competing phases allow, the one that needs the least of that gas is taken, whether or not it is the best. These energies put the crystal 82 meV per atom above its competing phases of other formulas, so it is taken as level with them, which narrows the chemical potentials' range or fixes them.", "At a charge of 0 the defect can capture an electron from the conduction-band bottom, which frees 3.24 eV. The atoms then move, by 1.4 amu^½ Å in mass-weighted distance, and give 0.71 eV to phonons, so the emission peaks at 2.53 eV. Of that relaxation, 0.27 eV is the correction for the cell's size, mostly for the ions' polarisation beyond it. The motion and its forces are only those within the cell. By the forces that set off that motion, the phonons' mean energy is 94 meV, and so the Huang–Rhys factor is 7.5. That makes the band 0.61 eV wide at half its height in the cold, and 0.62 eV at 300 K. The two states' parabolas cross 2.3 eV up, which is the classical barrier to capture without light. Any error in HSE06's gap passes into these energies. Stiff modes rule the phonons' mean energy, so the Huang–Rhys factor is a lower bound. The electron is taken from its band's edge, though by this method it first traps itself in this crystal, by 1.38 eV, which would lower the zero-phonon line by as much. In our tests of an earlier version of this method in GaN, emission peaks were 0.15 to 0.9 eV too low, or 4 to 26% of its gap.", "The search stops at a charge of −3, though the defect may have room for more electrons. So a level may be missing, and the formation energy too high where the Fermi level is high.", "At a charge of −3, but for the move of the conduction-band bottom to HSE06's, electrons are bound hardly more deeply than in the perfect crystal, if at all, and may lie on the host. So that charge isn't counted. By this method a hole also traps itself in the perfect crystal, by 0.30 eV, so no more than the rest of its depth binds it to the defect. Whether a charge more negative than −1 is stable isn't known, since that turns on an energy that this method can't give.", "These numbers aren't settled, and are only for information. With the Fermi level at the valence-band top, the formation energy came out at 10.50 eV at a charge of −2 and 15.30 eV at −3. Counted from the valence-band top, the runs put the level (−1/−3) at 5.16 eV.", "With the Fermi level less than 0.79 eV below the conduction-band bottom its energy is below zero, so it would form until it had pushed the Fermi level back. No growth is in equilibrium with so unstable a crystal. ", "The supercell's shape and volume were held, and the strain around this As reaches its images, so the formation energies may be too high or too low.", "HSE06 often makes so wide a gap too narrow, by a few tenths of an eV or, in the widest, by over 2 eV, so levels may lie further from one edge or both than is given, and one just inside the true gap may be missed. The edges' error also passes into the formation energies of charged states, and of those with a shallow or localised carrier.", "The chemical potentials rest on energies at 0 K in r²SCAN, by our DFT code, of the elements, the host and any competing phases, each relaxed within its symmetry and searched for lower magnetic states in small cells. Those phases were picked from lists of known and predicted crystals by earlier calculations and learned potentials' estimates, so one may have been missed. Unmeasured cells that seem to be only the host with a little of the guest weren't counted."], "on HSE06": ["Our DFT code then relaxed the perfect cell and seven of the defect's structures in HSE06, on the same lattice. The perfect cell's atoms moved by up to 0.01 Å, which gained 0.07 eV, and the defect's structures were given the same moves beforehand. The valence-band top and the gap of 5.78 eV are HSE06's by our DFT code for the crystal's own cell, whose atoms were relaxed likewise, but on a k-mesh and with its symmetry kept. That widened the gap by 0.01 eV.", "The study in r²SCAN has these doubts. At a charge of −3, but for the move of the conduction-band bottom to HSE06's, electrons are bound hardly more deeply than in the perfect crystal, if at all, and may lie on the host. So that charge isn't counted. By this method a hole also traps itself in the perfect crystal, by 0.30 eV, so no more than the rest of its depth binds it to the defect. Whether a charge more negative than −1 is stable isn't known, since that turns on an energy that this method can't give. The hybrid started only from its structures and what those became in the other hybrid, so a level beside a charge of −3 isn't settled here either.", "At each structure's end our DFT code searched for a lower electronic state, with the net spin free. The atoms were held in that search, so it can miss a state that is lower only once they have moved. For the states that count it found none more than 0.03 eV lower.", "At a charge of +1 the defect was also relaxed from the structure and spin that it has in DD-RSH-CAM, which gave no clearly lower state that it holds tightly.", "With r²SCAN, VASP also relaxed the states that are stable or nearly so in a larger supercell, of 168 atoms whose images lie 13.9 Å apart, and corrected them likewise. That changed their energies by +0.02 eV at +1, −0.01 eV at 0, +0.02 eV at −1, +0.04 eV at −2 and +0.13 eV at −3. HSE06 wasn't run in that cell, and its energies at those charges are given the same changes. Any other charge takes the change of the nearest one that was repeated without a trapped carrier. Where its own hole is spread and not trapped, that state takes the change of the one without it.", "As the Fermi level rises through the gap, the defect's charge seems to go from +1 to 0, then −1, then −3. (+1/0) lies 0.09 eV above the valence-band top and 5.69 eV below the conduction-band bottom. (0/−1) lies 1.92 eV above the valence-band top and 3.86 eV below the conduction-band bottom. (−1/−3) isn't settled, and came out 5.18 eV above the valence-band top and 0.61 eV below the conduction-band bottom. It takes more than one electron at once (negative U), and there the charge −2 lies 0.40 eV higher.", "Counting from the valence-band top, the study from r²SCAN's energies, in HSE06's gap of 5.77 eV on r²SCAN's structure, has (0/−1) at 2.53 eV; (−1/−3) at 5.16 eV. That study's energy at a charge of 0 isn't plain r²SCAN's, whose self-interaction tends to spread a carrier. The trapped hole's energy is taken from its orbital, as calculated in the same structure without that carrier. Not all of that study's levels are settled.", "At a charge of +1, it has 2 N at 1.64 Å, where C had 2 N at 1.20 Å, and lies 0.6 Å off the site. At a charge of 0, with one unpaired electron and 86% of the atoms' spin on two N and one As, it has 2 N at 1.67 Å, where C had 2 N at 1.20 Å, and lies 0.7 Å off the site. At a charge of −1, it has 2 N at 1.71 Å, where C had 2 N at 1.20 Å, and lies 0.8 Å off the site. At a charge of −3, it has 2 N at 1.71 Å, where C had 2 N at 1.20 Å, and lies 1.0 Å off the site, and 2 C atoms have moved 1.0 Å off their sites.", "The defect's own relaxation in HSE06 gained 0.05 eV at +1, 0.01 eV at 0, 0.01 eV at −1, 0.02 eV at −2 and 0.02 eV at −3. With self-interaction taken out, the study in r²SCAN traps a hole 2.53 eV from the valence-band top, at a charge of 0. Methods can differ by half an eV or more on such a carrier, even on one structure.", "At a charge of 0 the defect can capture an electron from the conduction-band bottom, which frees 3.86 eV. The atoms then move, by 1.5 amu^½ Å in mass-weighted distance, and give 0.75 eV to phonons, so the emission peaks at 3.10 eV. Of that relaxation, 0.27 eV is the correction for the cell's size, mostly for the ions' polarisation beyond it. The motion and its forces are only those within the cell. By the forces that set off that motion, the phonons' mean energy is 95 meV, and so the Huang–Rhys factor is 7.9. That makes the band 0.63 eV wide at half its height in the cold, and 0.65 eV at 300 K. The two states' parabolas cross 3.2 eV up, which is the classical barrier to capture without light. Any error in HSE06's gap passes into these energies. Stiff modes rule the phonons' mean energy, so the Huang–Rhys factor is a lower bound. This hybrid's light, as it's calculated here, wasn't checked against measurement.", "The search stops at a charge of −3, though the defect may have room for more electrons. So a level may be missing where the Fermi level is high.", "No starting structure put a second hole into the first one's distortion, so a state with two may lie lower than any here, which would deepen its level or add one.", "The level (+1/0) lies so near the valence-band top that the charge +1 may not be stable. In the study in r²SCAN, the last hole at a charge of +1 is bound hardly more deeply, if at all, than one that traps itself in the perfect crystal, which gains 0.30 eV with its self-interaction avoided. So it may belong or pass to the host, and that charge may not be stable. HSE06 often makes so wide a gap too narrow, by a few tenths of an eV or, in the widest, by over 2 eV, so levels may lie further from one edge or both than is given, and one just inside the true gap may be missed."], "on DD-RSH-CAM": ["Our DFT code then relaxed the perfect cell and seven of the defect's structures in DD-RSH-CAM, on the same lattice. The perfect cell's atoms moved by up to 0.05 Å, which gained 0.36 eV, and the defect's structures were given the same moves beforehand. The valence-band top and the gap of 7.46 eV are DD-RSH-CAM's by our DFT code for the crystal's own cell, whose atoms were relaxed likewise, but on a k-mesh and with its symmetry kept. That widened the gap by 0.04 eV. DD-RSH-CAM's share of exact exchange falls from 100% at short range to 30% at long range, which is the inverse of the crystal's electronic permittivity, and is half way between at 0.4 Å.", "The study in r²SCAN has these doubts. At a charge of −3, but for the move of the conduction-band bottom to HSE06's, electrons are bound hardly more deeply than in the perfect crystal, if at all, and may lie on the host. So that charge isn't counted. By this method a hole also traps itself in the perfect crystal, by 0.30 eV, so no more than the rest of its depth binds it to the defect. Whether a charge more negative than −1 is stable isn't known, since that turns on an energy that this method can't give. The hybrid started only from its structures and what those became in the other hybrid, so a level beside a charge of −3 isn't settled here either.", "At each structure's end our DFT code searched for a lower electronic state, with the net spin free. The atoms were held in that search, so it can miss a state that is lower only once they have moved. At a charge of +1 the state that counts is that search's, with opposed moments and no net spin, and lies 0.46 eV below the state with no net spin from which the search began, which is part of its gain on relaxing.", "At a charge of +1 the defect was also relaxed from the structure and spin that it has in HSE06, which gave no clearly lower state that it holds tightly.", "With r²SCAN, VASP also relaxed the states that are stable or nearly so in a larger supercell, of 168 atoms whose images lie 13.9 Å apart, and corrected them likewise. That changed their energies by +0.02 eV at +1, −0.01 eV at 0, +0.02 eV at −1, +0.04 eV at −2 and +0.13 eV at −3. DD-RSH-CAM wasn't run in that cell, and its energies at those charges are given the same changes. Any other charge takes the change of the nearest one that was repeated without a trapped carrier. Where its own hole is spread and not trapped, that state takes the change of the one without it.", "As the Fermi level rises through the gap, the defect's charge seems to go from +1 to 0, then −1, then −3. (+1/0) lies 1.17 eV above the valence-band top and 6.29 eV below the conduction-band bottom. (0/−1) lies 2.87 eV above the valence-band top and 4.59 eV below the conduction-band bottom. (−1/−3) isn't settled, and came out 6.29 eV above the valence-band top and 1.17 eV below the conduction-band bottom. It takes more than one electron at once (negative U), and there the charge −2 lies 0.38 eV higher.", "Counting from the valence-band top, the study from r²SCAN's energies, in HSE06's gap of 5.8 eV, has (0/−1) at 2.53 eV; (−1/−3) at 5.16 eV. That puts (0/−1) 3.24 eV and (−1/−3) 0.61 eV below HSE06's conduction-band bottom. That study's energy at a charge of 0 isn't plain r²SCAN's, whose self-interaction tends to spread a carrier. The trapped hole's energy is taken from its orbital, as calculated in the same structure without that carrier. Not all of that study's levels are settled.", "At a charge of +1, it has 2 N at 1.70 Å, where C had 2 N at 1.19 Å, and lies 1.2 Å off the site. At a charge of 0, with one unpaired electron and 89% of the atoms' spin on two N and one As, it has 2 N at 1.65 Å, where C had 2 N at 1.19 Å, and lies 0.7 Å off the site. At a charge of −1, it has 2 N at 1.69 Å, where C had 2 N at 1.19 Å, and lies 0.8 Å off the site. At a charge of −3, it has 2 N at 1.70 Å, where C had 2 N at 1.19 Å, and lies 0.9 Å off the site, and 2 C atoms have moved 1.0 Å off their sites.", "The defect's own relaxation in DD-RSH-CAM gained 0.72 eV at +1, 0.07 eV at 0, 0.07 eV at −1, 0.09 eV at −2 and 0.14 eV at −3. With self-interaction taken out, the study in r²SCAN traps a hole 2.53 eV from the valence-band top, at a charge of 0. Methods can differ by half an eV or more on such a carrier, even on one structure.", "At a charge of 0 the defect can capture an electron from the conduction-band bottom, which frees 4.59 eV. The atoms then move, by 1.6 amu^½ Å in mass-weighted distance, and give 0.79 eV to phonons, so the emission peaks at 3.80 eV. Of that relaxation, 0.28 eV is the correction for the cell's size, mostly for the ions' polarisation beyond it. The motion and its forces are only those within the cell. By the forces that set off that motion, the phonons' mean energy is 100 meV, and so the Huang–Rhys factor is 7.9. That makes the band 0.66 eV wide at half its height in the cold, and 0.68 eV at 300 K. The two states' parabolas cross 4.6 eV up, which is the classical barrier to capture without light. Any error in DD-RSH-CAM's gap passes into these energies. Stiff modes rule the phonons' mean energy, so the Huang–Rhys factor is a lower bound. This hybrid's light, as it's calculated here, wasn't checked against measurement.", "The search stops at a charge of −3, though the defect may have room for more electrons. So a level may be missing where the Fermi level is high.", "No starting structure put a second hole into the first one's distortion, so a state with two may lie lower than any here, which would deepen its level or add one.", "In the study in r²SCAN, the last hole at a charge of +1 is bound hardly more deeply, if at all, than one that traps itself in the perfect crystal, which gains 0.30 eV with its self-interaction avoided. So it may belong or pass to the host, and that charge may not be stable.", "The search can miss holes that are trapped on separate anions, and the hybrid was given a further start for them only where its notes say so, on one choice of atoms. So a state with several holes may lie lower than any here, by some tenths of an eV or more, which would move or add levels on the valence band's side."]}, "run_times": ["HSE06 single point, with a search for lower states, in our DFT code, 2 runs (84 atoms): 87 to 262 s each on 8 vCPUs (AMD EPYC).", "HSE06 relaxation, with a search for lower states, in our DFT code, 8 runs (84 atoms): 236 to 2,439 s each on 8 vCPUs (AMD EPYC, Intel Xeon).", "HSE06 band edges of the host in our DFT code (14 atoms): 15 s on 16 vCPUs (AMD EPYC).", "HSE06 relaxation of the host's own cell in our DFT code (14 atoms): 46 s on 8 vCPUs (Intel Xeon).", "HSE06 band edges of the host in our DFT code (14 atoms): 40 s on 8 vCPUs (AMD EPYC).", "DD-RSH-CAM single point, with a search for lower states, in our DFT code, 2 runs (84 atoms): 167 to 283 s each on 8 vCPUs (AMD EPYC).", "DD-RSH-CAM relaxation, with a search for lower states, in our DFT code, 9 runs (84 atoms): 471 to 3,189 s each on 8 vCPUs (AMD EPYC, Intel Xeon).", "DD-RSH-CAM band edges of the host in our DFT code (14 atoms): 22 s on 16 vCPUs (AMD EPYC).", "DD-RSH-CAM relaxation of the host's own cell in our DFT code (14 atoms): 86 s on 8 vCPUs (AMD EPYC).", "DD-RSH-CAM band edges of the host in our DFT code (14 atoms): 120 s on 8 vCPUs (Intel Xeon).", "HSE06 single point of a reference in our DFT code, 2 runs (2 to 4 atoms): 26 to 65 s each on 8 vCPUs (AMD EPYC).", "r²SCAN single point, with a search for lower states, in our DFT code, 4 runs (84 atoms): 35 to 165 s each on 8 vCPUs (AMD EPYC, Intel Xeon).", "r²SCAN single point of a reference in our DFT code, 2 runs (2 to 4 atoms): 4 to 7 s each on 8 vCPUs (AMD EPYC)."]}